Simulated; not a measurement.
{"formula": "Hf3Pd2CuZn3", "space_group": "P-62m", "property": "relaxed structure and formation energy", "method": {"name": "r²SCAN", "program": "dft", "known_error": "On alloys and other crystals with few anions or none in our tests, it missed measured formation enthalpies by 0.05 eV per atom and volumes by 1.5% on average. Its competing phases and elements may have used any of our builds. Put on one zero, their energies agreed within 0.13 meV per atom in nine of ten, but about one magnetic run in fifty ended in another state."}, "notes": ["A learned potential took the relaxation's first steps, and DFT finished it. No distortion of lower symmetry was looked for, except any that an order of spins or orbitals brings, so the crystal may be unstable against one.", "The values with spin–orbit coupling rest on a further run, with no atom moved. All the others leave it out.", "The hull is built from a list of measured and predicted phases of these elements, in the same method. Most of those were relaxed by a learned potential and then loosely by DFT, which in a few left the potential's cell as it was.", "In our tests the cohesive energies of 22 transition metals missed by 0.4 eV per atom on average, and a compound carries its elements' errors in proportion.", "The states at the Fermi level are averaged over about 0.1 eV.", "Our list of phases has no other structure of this formula, so none was compared."], "structure": {"cell": {"a": 7.123, "c": 3.377}, "sites": [["Hf", "3f", 0.4002, 0, 0], ["Pd", "2d", "1/3", "2/3", 0.5], ["Cu", "1a", 0, 0, 0], ["Zn", "3g", 0.7433, 0, 0.5]], "relaxed_in": "r²SCAN", "before_relaxation": {"source": "a calculated one from the Alexandria database", "space_group": "P-62m", "cell": {"a": 7.148, "c": 3.441}, "sites": [["Hf", "3f", 0.4011, 0, 0], ["Pd", "2d", "1/3", "2/3", 0.5], ["Cu", "1a", 0, 0, 0], ["Zn", "3g", 0.743, 0, 0.5]]}}, "values": {"formation_energy_eV_per_atom": -0.466, "energy_above_hull_meV_per_atom": 9, "cohesive_energy_eV_per_atom": 4.42, "band_gap_eV": 0.0, "states_at_fermi_level_per_eV_per_atom": 0.69, "unenhanced_sommerfeld_coefficient_mJ_per_K2_per_mol_of_atoms": 1.63, "density_g_per_cm3": 11.28, "volume_Å3_per_atom": 16.49, "magnetic_order": "none", "formation_energy_with_spin_orbit_eV_per_atom": -0.466, "band_gap_with_spin_orbit_eV": 0.0, "states_at_fermi_level_with_spin_orbit_per_eV_per_atom": 0.69, "dimensions_of_bonding": 3, "is_polar": false, "nearest_neighbours_Å": {"Cu–Zn": 2.49, "Pd–Zn": 2.69, "Hf–Pd": 2.75}, "neighbours": {"Hf": "4 Pd at 2.75 Å, 1 Cu at 2.85 Å, 6 Zn (2 at 2.97 and 4 at 3.02 Å) and 2 Hf at 3.38 Å", "Pd": "3 Zn at 2.69 Å and 6 Hf at 2.75 Å", "Cu": "6 Zn at 2.49 Å and 3 Hf at 2.85 Å", "Zn": "2 Cu at 2.49 Å, 2 Pd at 2.69 Å and 6 Hf (2 at 2.97 and 4 at 3.02 Å)"}, "shortest_distances_of_other_pairs_Å": {"Zn–Zn": 3.17, "Pd–Pd": 3.38, "Cu–Cu": 3.38}, "lowest_mixture_of_other_formulas": [{"formula": "HfPdZn", "space_group": "Cmcm", "share_of_atoms": 0.667, "formation_energy_eV_per_atom": -0.584, "structure_is_from": "OQMD"}, {"formula": "HfCuZn", "space_group": "P-62m", "share_of_atoms": 0.333, "formation_energy_eV_per_atom": -0.256, "structure_is_from": "Alexandria"}], "energy_above_that_mixture_meV_per_atom": 9}, "notes_on_the_results": {"notes": ["The formation energy is relative to hcp Hf, fcc Pd (ferromagnetic in r²SCAN, unlike the real metal; the moments lower that metal by about 10 meV per Pd atom), fcc Cu and hcp Zn.", "The relaxed crystal is itself among the listed phases, one from Alexandria.", "No lower state came from starting with parallel or opposed spins."]}, "run_times": {"relaxation_and_ground_state": ["The learned potential PET-MAD, first guess at the structure, which DFT may not use (9 atoms): 9 s on 4 vCPUs (AMD EPYC).", "r²SCAN single point, 11 runs: from 18 s (9 atoms, 432 k-points, light settings) to 90 s (9 atoms, 275 k-points, spin-polarised, light settings) on 4 vCPUs (Intel Xeon), summing to 6.5 min.", "r²SCAN single point, 3 runs (18 atoms, spin-polarised, light settings): from 35 s (198 k-points) to 58 s (216 k-points) on 16 vCPUs (Intel Xeon), summing to 2.2 min.", "r²SCAN relaxation (9 atoms, 297 k-points, 5 steps): 65 s on 4 vCPUs (Intel Xeon).", "r²SCAN relaxation (9 atoms, 735 k-points, 4 steps): 19 s on 16 vCPUs (Intel Xeon).", "r²SCAN single point with band energies (9 atoms, 432 k-points, bands at 140 k-points): 27 s on 16 vCPUs (Intel Xeon).", "r²SCAN single point with density of states (9 atoms, 144 k-points, 1,152-point k-mesh for the density of states): 25 s on 4 vCPUs (Intel Xeon).", "r²SCAN+SOC single point with density of states (9 atoms, 144 k-points, 1,152-point k-mesh for the density of states): 42 s on 16 vCPUs (Intel Xeon).", "Together these used 92 vCPU-minutes."]}}